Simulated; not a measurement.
{"fragment": "OH", "formula": "HO", "covered_by": "CH2CHCH2*, 3 in the cell, or 3.0 a nm²", "face": "Rh(111)", "about": "Part of a network of reactions for the thermal atomic layer deposition of Rh on itself. The slab was cut from the crystal at rev-vdW-DF2's lattice (a = 3.811 Å), and is 6.6 Å thick, with its lowest 50% of atoms held. In rev-vdW-DF2's tests of this slab with Cl, CO and an adatom, a finer k-mesh than the energies' moved an energy of adsorption by up to 0.01 eV (0.6%), a wider cell (where the site was the same) by 0.04 eV (2.1%), and more held layers by 0.06 eV (3.0%), where the percentages are of those energies' mean size. The clean slab has no moment in rev-vdW-DF2, but r²SCAN+rVV10 has a magnetic state that is 3 meV an atom lower, which isn't used.", "method": "Plane-wave PAW DFT in our DFT code. rev-vdW-DF2 made the structures and vibrations, from starts that learned potentials proposed, and r²SCAN+rVV10, optB88-vdW and RPBE are single points on those structures. optB88-vdW is close kin to rev-vdW-DF2, so their agreement shows little. RPBE has no dispersion, so it binds large fragments too weakly, to the slab and to each other. A star marks what is adsorbed. Energies are electronic, with no zero-point energy unless they say so. PET-MAD ran with D3 dispersion. The slab is Rh64, with its lowest 32 atoms held, in a cell of 1.01 nm² by 22.5 Å, with a dipole correction. Its k-mesh is 2×2 shifted for structures and 3×3 shifted for energies, which are extrapolated from a Gaussian smearing of 0.2 eV. Each energy had a search for lower electronic states. rev-vdW-DF2's also tested for a magnet, and the other methods have spin only where it found one. In a bond or a structure the slab's atoms are marked (s) and the layer's (l), and z is from the slab's highest atom under the layer alone. Atoms count as bonded within 1.22 times the sum of their covalent radii plus 0.1 Å, and hollows of different stacking aren't told apart. Wavenumbers are with the slab held still, so by the reduced mass the stretch of a bond to one of its atoms is too low, by up to about half where that atom is much the lighter. The layer is held still too, so the stretch of a heavy atom's bond to one of its light atoms can be several times too low. The layer's copies are spectators, and whatever the equation names is added to them. Every structure has that same count, which stay whole on the slab but are arranged anew, and its energy is taken against the layer alone, as its own search arranged it, which needn't be the lowest way. What is added can squeeze the spectators into the rest of a small cell, which can cost more than on a wide face at this coverage. Only a metal atom that is added, bare or in a complex, may bond to spectators, and not if one of its ligands is their like. Any other bond to one counts as another species, and so as another step. Whether such a layer would form, or last at a process's temperature, isn't tested here.", "the_layer_alone_in_rev-vdW-DF2": {"copies_by_their_bonds": {"C to 1 Rh (×3)": 3}}, "known_errors": ["Against 9 binding energies of H, O and small molecules on Ru, Rh and Ir, derived from measurements, the mean absolute error was 0.33 eV (29% of the mean size) in rev-vdW-DF2, 0.49 (43%) in r²SCAN+rVV10, 0.33 (29%) in optB88-vdW and 0.29 (25%) in RPBE. In rev-vdW-DF2, all of them were too strong. RPBE's error is mostly that of NH₃ and two alkanes, which it binds too weakly or not at all. In rev-vdW-DF2, 7 differences between them of over 0.2 eV (0.61 on average) were 25% off, and 100% had the right sign. So rev-vdW-DF2 missed our pass mark (0.2 eV and 25%, with differences under 50% off and 85% right in sign). Trends between faces are barely tested. No measured case had a halogen, a precursor or a large ligand, or was on Mo or a compound.", "That check is of clean faces. Among spectators only two values were checked, water's binding among O on Ru and CO's barrier to burning among O on Rh (with 0.44 of a layer, against the measured 0.5), and the mean absolute error was 0.18 eV (20% of the mean size) in rev-vdW-DF2, 0.33 (37%) in r²SCAN+rVV10, 0.18 (21%) in optB88-vdW and 0.27 (30%) in RPBE. These are too few for a pass.", "A lower arrangement may exist. A fragment that is no step's reactant has seldom had such a start.", "Of 161 random states and tops on covered faces, a search twice as long from another seed found one lower by over 0.1 eV for 29 (18%), by 1.12 eV at most, and only a higher one for 25. It found one for 1 of the 2 that had none.", "In 14 random cases with no spin in the narrower cells, VASP's r²SCAN+rVV10 gave the saddles' heights over their two ends within 0.008 eV of this program's on average (1.0% of their mean size), and 0.04 eV at worst."], "search": "The learned potential PET-MAD relaxed 72 starts, and then 32 changes to the lowest. Some were set aside, as it bonded to a spectator (3 starts). Another learned potential relaxed the lowest again. DFT relaxed 5 of the proposed structures.", "reaction": "H2O(g) → OH* + 0.5 H2(g)", "its_energy_eV": {"covered": {"rev-vdW-DF2": 0.05, "r²SCAN+rVV10": -0.1, "optB88-vdW": 0.02, "RPBE": 0.76, "range": "0.86 eV, 370% of their mean size (0.15 eV without RPBE)", "signs": "differ"}, "clean": {"rev-vdW-DF2": -0.02, "r²SCAN+rVV10": -0.18, "optB88-vdW": -0.05, "RPBE": 0.53}}, "rise_from_the_clean_face_eV": {"rev-vdW-DF2": 0.07, "r²SCAN+rVV10": 0.08, "optB88-vdW": 0.06, "RPBE": 0.23, "range": "0.17 eV, 155% of their mean size (0.02 eV without RPBE)", "signs": "agree"}, "in_rev-vdW-DF2": {"bonded": "O to 2 Rh", "bonded_on_the_clean_face": "O to 3 Rh", "bonds_to_the_slab_Å": {"O1–Rh(s)": [2.12, 2.16]}, "own_bonds_Å": {"O1–H2": 0.98}, "bader_charge_e": -0.47, "bader_charges_e": {"O1": -0.99, "H2": 0.53}, "work_function_eV": {"the_layer_alone": 4.13, "with_it": 4.2}, "wavenumbers_cm-1": "162 221 375 640 674 3522", "to_the_nearest_spectators_Å": ["O1–H(l) 2.33", "O1–H(l) 2.68", "H2–H(l) 2.91"], "structure_Å": "O1 0.00 0.00 1.51; H2 0.79 0.44 1.89; Rh(s) -0.71 1.15 -0.17; Rh(s) 0.62 -1.14 -0.17; H(l) -2.14 0.47 2.30; H(l) -1.19 -2.24 2.37; H(l) -0.36 3.07 2.32"}, "run_times": ["a search for a fragment's layers with the learned potential PET-MAD (136 atoms): 3,012 s on 16 vCPUs (AMD EPYC).", "anneals by molecular dynamics, and relaxations with a learned potential, and not DFT (88 atoms): 107 s on one shared H100.", "relaxations with a learned potential, and not DFT, 2 runs (88 to 90 atoms): 1 to 2 s each on one shared H100.", "rev-vdW-DF2 relaxation of a slab in our DFT code, 10 runs (88 to 90 atoms): 83 to 367 s each on 16 vCPUs (AMD EPYC, Intel Xeon).", "rev-vdW-DF2 single point on a slab in our DFT code, with a search for lower electronic states, 4 runs (88 to 90 atoms): 24 to 928 s each on 16 vCPUs (AMD EPYC, Intel Xeon).", "a search for a fragment's poses with the learned potential PET-MAD (66 atoms): 67 s on 16 vCPUs (AMD EPYC).", "a search for a fragment's poses among spectators with the learned potential PET-MAD (90 atoms): 324 s on 16 vCPUs (AMD EPYC).", "r²SCAN+rVV10 single point on a slab in our DFT code, with a search for lower electronic states, 2 runs (88 to 90 atoms): 127 to 582 s each on 16 vCPUs (AMD EPYC, Intel Xeon).", "optB88-vdW single point on a slab in our DFT code, with a search for lower electronic states, 2 runs (88 to 90 atoms): 74 to 171 s each on 16 vCPUs (AMD EPYC, Intel Xeon).", "RPBE single point on a slab in our DFT code, with a search for lower electronic states, 2 runs (88 to 90 atoms): 41 to 129 s each on 16 vCPUs (AMD EPYC, Intel Xeon).", "rev-vdW-DF2 force constants of an adsorbate by finite differences in our DFT code (90 atoms): 153 s on 16 vCPUs (AMD EPYC)."]}